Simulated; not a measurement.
{"formula": "Cs2RbSb2Cl9", "space_group": "P-3m1", "property": "electric field gradients and quadrupole couplings", "method": {"name": "r²SCAN+rVV10", "program": "dft", "known_error": "In our tests on 74 crystals, 83 quadrupole couplings of various elements lay typically 10% from the measured ones, and within 25% four times in five, though small ones can be far off."}, "notes": ["The gradients are for atoms at rest. Vzz is the tensor's principal value of largest size. A coupling is the size of eQVzz/h, for the isotope's tabulated quadrupole moment Q (Stone, IAEA, INDC(NDS)-0833, 2021). A site's number counts its element's sites in the structure's order.", "Spin–orbit coupling is left out, which can move the gradients at and beside Sb. In our tests it moved some heavy elements' by next to nothing, and Bi's in Bi₂Se₃ by over half.", "The remaining notes are on the crystal's structure and ground state.", "The gap of a halide in r²SCAN+rVV10 is typically 25 to 35% too narrow, by our tests.", "With spin–orbit coupling a gap in r²SCAN+rVV10 is usually too narrow, so it needn't be nearer the real one than the gap without."], "values": {"sites": {"Cs": {"Vzz_1e21_V_per_m2": 0.47, "asymmetry": 0.0, "isotope": "133Cs", "quadrupole_coupling_size_MHz": 0.039, "highest_NQR_line_MHz": 0.008}, "Rb": {"Vzz_1e21_V_per_m2": 0.092, "asymmetry": 0.0, "isotope": "87Rb", "quadrupole_coupling_size_MHz": 0.298, "highest_NQR_line_MHz": 0.149}, "Sb": {"Vzz_1e21_V_per_m2": -4.89, "asymmetry": 0.0, "isotope": "121Sb", "quadrupole_coupling_size_MHz": 64.2, "highest_NQR_line_MHz": 19.3}, "Cl1": {"Vzz_1e21_V_per_m2": 11.2, "asymmetry": 0.1, "Vzz_axis": "towards a neighbouring Sb", "isotope": "35Cl", "quadrupole_coupling_size_MHz": 22.1, "highest_NQR_line_MHz": 11.0}, "Cl2": {"Vzz_1e21_V_per_m2": 13.0, "asymmetry": 0.01, "Vzz_axis": "towards a neighbouring Sb", "isotope": "35Cl", "quadrupole_coupling_size_MHz": 25.7, "highest_NQR_line_MHz": 12.9}}}, "structure": {"cell": {"a": 7.441, "c": 9.245}, "sites": [["Cs", "2d", "1/3", "2/3", 0.3326], ["Rb", "1a", 0, 0, 0], ["Sb", "2d", "1/3", "2/3", 0.8096], ["Cl", "3e", 0.5, 0, 0], ["Cl", "6i", 0.1694, 0.8306, 0.6629]], "relaxed_in": "r²SCAN+rVV10", "starting_structure": "a calculated one, made by putting other elements into a structure from the Materials Project or the Crystallography Open Database and relaxing it with the learned potential PET-OMat"}, "ground_state": {"method": "r²SCAN+rVV10", "program": "dft", "energy_above_hull_meV_per_atom": 6, "magnetic_order": "none"}, "notes_on_the_results": {"notes": ["By Löwdin's projections, Cl1's p orbital along the axis of Vzz holds 1.68 electrons, and the two across it 1.92 each on average; Cl2's p orbital along the axis of Vzz holds 1.63 electrons, and the two across it 1.89 each on average. These counts move charge from anions to cations, so they compare only between sites with like neighbours, and to about 0.03 electron. In our tests such counts followed large changes of a gradient, but not always those of about 10%."]}, "run_times": {"this_property": ["r²SCAN+rVV10 single point with electric field gradients (14 atoms, 100 k-points): 16 s on 4 vCPUs (Intel Xeon).", "r²SCAN+rVV10 single point (14 atoms, 100 k-points): 20 s on 4 vCPUs (Intel Xeon).", "Together these used 2.4 vCPU-minutes."]}}